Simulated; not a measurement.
{"formula": "Hg4TeSe2S", "space_group": "I-42m", "property": "Seebeck coefficient against doping and temperature", "of": {"carriers": "holes"}, "method": {"name": "Boltzmann equation at a constant relaxation time, on r²SCAN's bands with spin–orbit coupling and without rVV10", "program": "The DFT code and BoltzTraP2 26.3.1", "known_error": "In our tests on six undoped semimetals at 300 K, it had the wrong sign in four, and missed the measured coefficients by 9 to 177 μV/K. In later tests with the DFT code on ScAs and WSi₂, whose bands overlap by over 1 eV, it had the right signs, and missed their small coefficients by up to 7 μV/K. In our tests on 18 doped crystals with gaps under 1 eV in r²SCAN, it missed 76 measured coefficients by 24 μV/K in the median, and nine in ten by under 100."}, "notes": ["BoltzTraP2 interpolated the bands from 163 k-points that symmetry leaves distinct, and misses further points near the edges by about 1 meV.", "The undoped values hang on the gap, and the coefficient above all on the assumption that electrons and holes have the same relaxation time.", "Each mass is that of one parabolic band with as many holes and the same conductivity or Seebeck coefficient. Those are of the holes alone, and count the undoped crystal's own among them.", "The values without an axis are for grains of all orientations side by side.", "While one sign of carrier conducts, the coefficient depends on how the relaxation time changes with energy, and not on its length. The second set of values has scattering in proportion to the density of states, which in doped crystals missed measurements by more, nearly always falling short, and sometimes had the wrong sign.", "Doping only moves the Fermi level in the static crystal's bands, which is crude at 10²¹ per cm³. Phonon drag and polarons are left out, and whether the crystal can be so doped or so heated isn't calculated."], "caution": "Some of these results are doubtful; see the notes after them.", "values": {"net_doping_per_cm3": [1e+18, 1e+19, 1e+20, 1e+21], "seebeck_coefficient_microvolt_per_K": {"300 K": [-48, 99, 117, 47], "600 K": [-49, 3, 174, 87], "900 K": [-42, -16, 166, 120]}, "seebeck_coefficient_with_scattering_by_density_of_states_microvolt_per_K": {"300 K": [-117, -152, 36, 20], "600 K": [-89, -107, -104, 33], "900 K": [-76, -85, -124, 29]}, "seebeck_coefficient_by_axis_microvolt_per_K": {"a": {"300 K": [-45, 108, 117, 46], "600 K": [-48, 6, 176, 86], "900 K": [-42, -16, 168, 118]}, "c": {"300 K": [-54, 84, 116, 48], "600 K": [-50, -1, 171, 88], "900 K": [-42, -17, 162, 122]}}, "conductivity_over_relaxation_time_1e18_per_ohm_m_s": {"300 K": [0.72, 0.71, 3.9, 34], "600 K": [2.1, 1.9, 4.0, 34], "900 K": [3.8, 3.6, 4.7, 33]}, "conductivity_over_relaxation_time_by_axis_1e18_per_ohm_m_s": {"a": {"300 K": [0.67, 0.68, 3.8, 34], "600 K": [2.0, 1.8, 3.9, 33], "900 K": [3.7, 3.5, 4.6, 32]}, "c": {"300 K": [0.82, 0.77, 4.0, 34], "600 K": [2.2, 2.0, 4.1, 34], "900 K": [4.0, 3.7, 4.8, 34]}}, "undoped_seebeck_coefficient_microvolt_per_K": {"300 K": -63, "600 K": -54, "900 K": -45}, "undoped_seebeck_coefficient_with_scattering_by_density_of_states_microvolt_per_K": {"300 K": -110, "600 K": -87, "900 K": -75}, "undoped_seebeck_coefficient_by_axis_microvolt_per_K": {"a": {"300 K": -62, "600 K": -53, "900 K": -45}, "c": {"300 K": -66, "600 K": -54, "900 K": -44}}, "undoped_conductivity_over_relaxation_time_1e18_per_ohm_m_s": {"300 K": 0.77, "600 K": 2.1, "900 K": 3.8}, "undoped_conductivity_over_relaxation_time_by_axis_1e18_per_ohm_m_s": {"a": {"300 K": 0.71, "600 K": 2.0, "900 K": 3.7}, "c": {"300 K": 0.88, "600 K": 2.3, "900 K": 4.0}}, "undoped_carriers_of_each_sign_per_cm3": {"300 K": 2.9e+18, "600 K": 9e+18, "900 K": 1.9e+19}, "fermi_level_below_the_valence_band_top_eV": {"300 K": [-0.04, -0.01, 0.08, 0.31], "600 K": [-0.09, -0.07, 0.05, 0.3], "900 K": [-0.15, -0.12, 0.0, 0.28]}, "conductivity_mass_in_electron_masses": {"300 K": [0.66, 0.67, 0.73, 0.83], "600 K": [0.73, 0.74, 0.76, 0.84], "900 K": [0.78, 0.78, 0.79, 0.86]}, "seebeck_mass_in_electron_masses": {"300 K": [0.86, 0.88, 0.96, 1.6], "600 K": [1.0, 1.0, 1.1, 1.5], "900 K": [1.2, 1.2, 1.2, 1.5]}, "highest_power_factor_over_relaxation_time_1e10_W_per_m_K2_s": {"300 K": 7.5, "600 K": 25, "900 K": 47}, "doping_at_that_power_factor_per_cm3": {"300 K": 1e+21, "600 K": 1e+21, "900 K": 1e+21}, "seebeck_coefficient_at_that_power_factor_microvolt_per_K": {"300 K": 47, "600 K": 87, "900 K": 120}, "with_a_coefficient_of_at_least_100_microvolt_per_K": {"highest_power_factor_over_relaxation_time_1e10_W_per_m_K2_s": {"300 K": 5.4, "600 K": 24}, "doping_at_that_power_factor_per_cm3": {"300 K": 1e+20, "600 K": 7e+20}, "seebeck_coefficient_at_that_power_factor_microvolt_per_K": {"300 K": 102, "600 K": 101}}, "gap_of_these_bands_eV": 0.01}, "structure": {"cell": {"a": 6.181, "c": 12.323}, "sites": [["Hg", "8i", 0.2331, 0.2331, 0.374], ["Te", "2a", 0, 0, 0], ["Se", "4d", 0, 0.5, 0.25], ["S", "2b", 0, 0, 0.5]], "relaxed_in": "r²SCAN+rVV10", "starting_structure": "a calculated one from the Alexandria database"}, "ground_state": {"method": "r²SCAN+rVV10", "program": "dft", "energy_above_hull_meV_per_atom": 30, "magnetic_order": "none"}, "notes_on_the_results": {"notes": ["The undoped crystal's own electrons and holes change the coefficient by 10 μV/K or more up to 10¹⁹ per cm³ at 300 K, up to 10²⁰ at 600 K and up to 10²⁰ at 900 K, and the second set's often at heavier doping and lower temperature too. Those values, of which some even have their sign reversed, hang on the gap, and on giving electrons and holes the same relaxation time. r²SCAN usually makes a gap too narrow. HSE06 gives these bands a gap of 0.03 eV.", "The bands have a gap of 0.01 eV, against a gap or overlap of under 0.05 eV without spin–orbit coupling. A narrow gap or an overlap can change much with the method, and these results with it.", "Within 0.3 eV of their top, the valence bands have maxima at a point near k = (0.03, 0.03, 0) (one valley, with one spin), at Γ (one valley, with one spin, 0.02 eV lower) and at a point near k = (0.06, 0.06, 0) (one valley, 0.25 eV lower). Here k is in the reciprocal axes of the conventional cell. Valleys with a barrier of under 15 meV between them count as one. Where the coupling parts the spins, a valley that is named for a point may lie beside it.", "If the real crystal has a gap, even HSE06 may leave it too narrow or closed, since the structure was relaxed without one, which can move the bonds that set it.", "The highest power factor is sought among the dopings of 10¹⁷ to 10²¹ per cm³ that give the coefficient the carriers' own sign, and leave the Fermi level within 0.5 eV of the gap. At 300, 600 and 900 K it is still rising at one of those limits. At 300 and 600 K its coefficient is under 100 μV/K in size, so the carriers' own conduction of heat would leave a poor thermoelectric.", "The remaining notes are on the crystal's structure and ground state.", "The ground state's bands, in r²SCAN+rVV10, touch or overlap only slightly, and that functional can close a real gap."]}, "run_times": {"this_property": ["r²SCAN single point, 2 runs (8 atoms): 9 s (36 k-points) and 27 s (392 k-points) on 4 vCPUs (AMD EPYC).", "r²SCAN single point with band energies, 3 runs (8 atoms, 200 k-points): from 18 s (bands at 11 k-points) to 41 s (bands at 100 k-points) on 4 vCPUs (AMD EPYC), summing to 80 s.", "r²SCAN single point with band energies (8 atoms, 200 k-points, bands at 301 k-points): 24 s on 16 vCPUs (AMD EPYC).", "r²SCAN+SOC single point with band energies, 4 runs (8 atoms, 245 k-points): from 27 s (bands at 16 k-points) to 46 s (bands at 66 k-points) on 16 vCPUs, summing to 2.7 min.", "BoltzTraP2, band interpolation and Boltzmann transport (8 atoms, 10 bands, 163 irreducible k-points): 9 s on 4 vCPUs (AMD EPYC).", "BoltzTraP2, band interpolation and search for valleys (8 atoms, 10 bands, 163 irreducible k-points): 9 s on 4 vCPUs (AMD EPYC).", "Together these used 59 vCPU-minutes."]}}